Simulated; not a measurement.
{"formula": "CaRhAl5", "space_group": "P4/mmm", "property": "electric field gradients and quadrupole couplings", "method": {"name": "r²SCAN", "program": "dft", "known_error": "In our tests on 74 crystals, 83 quadrupole couplings of various elements lay typically 10% from the measured ones, and within 25% four times in five, though small ones can be far off."}, "notes": ["The gradients are for atoms at rest. Vzz is the tensor's principal value of largest size. A coupling is the size of eQVzz/h, for the isotope's tabulated quadrupole moment Q (Stone, IAEA, INDC(NDS)-0833, 2021). A site's number counts its element's sites in the structure's order."], "caution": "Some of these results are doubtful; see the notes after them.", "values": {"sites": {"Ca": {"Vzz_1e21_V_per_m2": 0.0}, "Rh": {"Vzz_1e21_V_per_m2": -0.84, "asymmetry": 0.0}, "Al1": {"Vzz_1e21_V_per_m2": 0.62, "asymmetry": 0.0, "Vzz_axis": "along c", "isotope": "27Al", "quadrupole_coupling_size_MHz": 2.18, "highest_NQR_line_MHz": 0.655}, "Al2": {"Vzz_1e21_V_per_m2": 3.74, "asymmetry": 0.61, "Vzz_axis": "at right angles to c", "isotope": "27Al", "quadrupole_coupling_size_MHz": 13.3, "highest_NQR_line_MHz": 3.74}}}, "structure": {"cell": {"a": 4.291, "c": 6.878}, "sites": [["Ca", "1a", 0, 0, 0], ["Rh", "1b", 0, 0, 0.5], ["Al", "1c", 0.5, 0.5, 0], ["Al", "4i", 0, 0.5, 0.3049]], "relaxed_in": "r²SCAN", "starting_structure": "a calculated one from the Alexandria database"}, "ground_state": {"method": "r²SCAN", "program": "dft", "energy_above_hull_meV_per_atom": 89, "magnetic_order": "none"}, "notes_on_the_results": {"notes": ["By Löwdin's projections, Al1's p orbital along the axis of Vzz holds 0.73 electrons, and the two across it 0.76 each on average; Al2's p orbital along the axis of Vzz holds 0.55 electrons, and the two across it 0.76 each on average. These counts move charge from anions to cations, so they compare only between sites with like neighbours, and to about 0.03 electron. In our tests such counts followed large changes of a gradient, but not always those of about 10%.", "At Ca, Vzz is under 0.005 in size, and is counted as zero.", "At Rh, a coarser mesh of k-points may change the gradient by up to a quarter, or by 0.04 × 10²¹ V/m² where it is small."]}, "run_times": {"this_property": ["r²SCAN single point with electric field gradients (7 atoms, 3,072 k-points): 7 s on 16 vCPUs (AMD EPYC).", "r²SCAN single point with electric field gradients (7 atoms, 1,452 k-points): 11 s on 4 vCPUs (AMD EPYC).", "r²SCAN single point (7 atoms, 640 k-points): 8 s on 4 vCPUs (AMD EPYC).", "Together these used 3.1 vCPU-minutes."]}}